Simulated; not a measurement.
{"material": "amorphous Zr₂Al₂O₇", "defect": "Mg in place of Al", "method": "These results are calculated by density functional theory, in the hybrid HSE06 unless a key names another functional. The film is modelled by 6 periodic cells, with no surface, which were chosen from 8 for a low energy and a wide gap. First the learned potential PET-MAD-S 1.6 quenched them from the melt at about 60 K/ps, with springs to keep hot anions from pairing. r²SCAN then aged each by keeping whichever of over 100 local disturbances lowered it, and r²SCAN+rVV10 relaxed it to zero stress. Plain r²SCAN then relaxed its atoms once more. Each site is a random Al atom of a cell. The film only relaxes about the defect, and isn't melted or annealed with it, so an impurity that was there during growth may be bonded otherwise. Our plane-wave PAW DFT code relaxed each charge at fixed volume and spin, first in r²SCAN (500 eV) from distorted starts and from the neighbouring charges' structures, and then in HSE06 (450 eV) from the best of those, at Γ. Spin–orbit coupling and zero-point motion are left out. Charged cells have Kumagai and Oba's correction, and vertical levels that of Gake et al., both in our own code, with the film's dielectric constants from perturbation theory in r²SCAN, at Γ in one to three of its cells.", "known_error": "In our tests, mostly on vacancies, H and main-group guests in oxides and nitrides, a site's thermodynamic level in HSE06 moved by 0.05 eV in VASP at the same structures (root mean square), by 0.2 in a cell four times as large, and by 0.2 with 60% more starts, which moved a mean of six sites by 0.1. Most hardly moved, and a few by 1 eV or more. Those starts moved HSE06's vertical levels by 0.4 eV, and formation energies in both HSE06 and r²SCAN by 0.2, apart from two sites in Si₃N₄. Where we compared them, HSE06's gaps of such cells lay from about 1.5 eV under measured ones (SiO₂ and AlN) to about 1 over (Nb₂O₅), so whether a level near an edge is in a real film's gap isn't settled.", "check_against_measurements": "In HSE06, eleven vertical levels in amorphous oxides were 0.9 eV from measured absorption, photoemission and detrapping energies (root mean square), which misses our bar of 0.6, though an absorption also has the attraction that these leave out. The error in a change was 1.2 eV, against 2.1 for predicting none. HSE06's thermodynamic levels in two silicate glasses failed against redox potentials in melts: under 80% of pairs were in order, and changes were worse than predicting none. A melt compensates each charge and these cells don't, and the errors follow the defect's charge, by about 1 eV for each unit.", "definitions": "A level is the Fermi level at which two relaxed charges are equal in energy, whatever barrier lies between them. A vertical level keeps the atoms of its first charge, and has no attraction between electron and hole. Each method's edges are its own highest filled and lowest empty levels of the same cell with nothing added. They can be tail states, and they and the film's own traps can lie on the miscoordinated atoms that a fast quench leaves. U is the level at which a charge gains an electron less that at which it loses one. It is given only at sites where every carrier is on or beside the defect, and the spin on the Mg changes in both steps with no bond between anions made or broken, so its mean needn't be the difference of the mean levels. A carrier counts as spread if under about half of it lies in a sphere of 15 atoms' volume. So small a cell can't hold a shallow, hydrogen-like state. A state with no unpaired electron is spin-restricted. Each method has its own state of each charge, which is the lowest that it found, except that one with a spread carrier has to be 0.7 eV lower to count, and one with a carrier trapped elsewhere 0.5 eV. Charges that weren't tried can be lower, as the film itself can trap further carriers. A bond is any contact within 0.45 Å of the covalent radii's sum that no third atom bridges at over 80°. Formation energies have the Fermi level at the method's own valence edge, and exchange atoms with hcp Mg and fcc Al. They leave out what the glass itself gained, where undoing the defect shows a gain. If the Mg held all the change, its formal valence would be the charge plus 3. An atom's spin or share is that in its Voronoi cell.", "charges_tried": ["0", "−1"], "site": "3 of 6", "place_angstrom": [6.21, 10.92, 4.42], "bonds_of_the_Al_that_was_there_in_r2scan": "O at 1.78, O at 1.81, O at 1.83, O at 1.87, O at 1.89 Å", "the_host_cells_atoms_by_number_of_bonds_in_r2scan": {"Al": {"4": 6, "5": 11, "6": 3}, "O": {"2": 1, "3": 41, "4": 27, "5": 1}, "Zr": {"6": 5, "7": 9, "8": 6}}, "structure_before_relaxing_made_from_the_r2scan_host": {"lattice_angstrom": [[10.714, -0.112, -0.117], [-0.111, 10.955, 0.181], [-0.117, 0.184, 10.579]], "positions_angstrom": {"Al1": [8.22, 5.97, 4.53], "Al2": [-0.12, 9.54, 8.45], "Al3": [1.67, 11.92, 8.99], "Al4": [3.03, 5.37, 9.95], "Al5": [2.36, 6.04, 5.57], "Al6": [3.88, 1.42, 3.73], "Al7": [2.24, 8.37, 7.06], "Al8": [3.09, 9.42, 4.25], "Al9": [5.32, 5.04, 1.35], "Al10": [0.44, 10.5, 5.94], "Al11": [8.19, 6.18, 1.5], "Al12": [10.07, 7.25, 6.2], "Al13": [9.05, 4.87, 7.51], "Al14": [2.43, 8.72, 9.98], "Al15": [0.48, 9.7, 2.77], "Al16": [6.4, 0.67, 9.99], "Al17": [9.58, 0.92, 4.0], "Al18": [8.04, 8.99, 10.18], "Al19": [10.27, 1.46, 7.39], "O20": [3.46, 7.43, 6.14], "O21": [1.35, 4.75, 6.34], "O22": [5.18, 2.95, 7.46], "O23": [4.55, 4.38, 10.53], "O24": [7.58, 3.0, 1.59], "O25": [10.49, 10.19, 4.18], "O26": [0.03, 1.33, 9.42], "O27": [7.52, 8.66, 8.51], "O28": [3.18, 10.85, 3.2], "O29": [9.52, 5.05, 0.88], "O30": [9.71, 9.64, 9.77], "O31": [1.08, 7.31, 6.11], "O32": [3.54, 7.08, 9.63], "O33": [7.69, 10.77, 10.78], "O34": [8.66, 0.64, 7.5], "O35": [5.28, 4.23, 2.88], "O36": [8.04, 10.95, 4.48], "O37": [4.25, 8.09, 3.63], "O38": [9.62, 4.55, 9.16], "O39": [3.62, 9.01, 1.01], "O40": [9.45, 2.41, 0.06], "O41": [1.24, 5.3, 9.75], "O42": [9.86, 9.13, 6.68], "O43": [9.32, 5.28, 5.77], "O44": [4.66, 10.03, 5.07], "O45": [3.22, 2.28, 2.34], "O46": [9.79, 1.19, 2.27], "O47": [10.56, 1.17, 5.52], "O48": [6.85, 3.41, 5.56], "O49": [5.54, 9.14, 7.09], "O50": [0.85, 3.25, 1.36], "O51": [8.86, 7.26, 0.18], "O52": [2.43, 5.87, 3.78], "O53": [8.99, 2.66, 4.07], "O54": [9.31, 3.02, 7.04], "O55": [4.94, 0.8, 0.14], "O56": [1.74, 8.62, 3.27], "O57": [7.41, 7.53, 2.46], "O58": [2.77, 5.2, 1.28], "O59": [2.07, 10.51, 10.01], "O60": [8.18, 5.06, 3.06], "O61": [6.55, 6.13, 5.12], "O62": [6.73, 2.38, 9.48], "O63": [6.9, 5.35, 0.56], "O64": [1.14, 8.31, 8.6], "O65": [1.11, 2.54, 7.71], "O66": [3.78, 1.5, 5.49], "O67": [9.22, 7.45, 4.58], "O68": [6.28, -2.27, 10.36], "O69": [6.42, 0.61, 5.99], "O70": [7.17, 8.8, 5.33], "O71": [0.19, 4.42, 3.54], "O72": [3.35, 1.3, 7.99], "O73": [9.58, 9.36, 1.94], "O74": [1.88, 2.93, 4.71], "O75": [3.47, 9.21, 8.28], "O76": [1.38, 7.54, 0.54], "O77": [9.65, 6.64, 7.86], "O78": [4.77, 6.65, 1.66], "O79": [1.06, -0.05, 1.41], "O80": [2.39, 2.13, 10.19], "O81": [5.61, 6.62, 7.51], "O82": [6.43, 9.87, 2.97], "O83": [0.66, 10.96, 7.73], "O84": [7.36, 4.45, 8.02], "O85": [3.86, 4.81, 5.86], "O86": [3.2, 4.16, 8.53], "O87": [5.94, 11.2, 8.5], "O88": [2.13, 9.81, 5.86], "O89": [5.67, 1.46, 3.52], "Zr90": [3.04, 0.32, 0.98], "Zr91": [10.71, 3.5, 5.26], "Zr92": [9.77, 0.45, 11.0], "Zr93": [5.72, 4.83, 6.61], "Zr94": [4.5, 0.0, 6.83], "Zr95": [7.2, 2.18, 7.24], "Zr96": [2.76, 7.1, 2.16], "Zr97": [7.54, 9.91, 7.02], "Zr98": [5.23, 8.06, 8.8], "Zr99": [9.63, 3.32, 2.13], "Zr100": [2.14, 3.94, 2.8], "Zr101": [8.36, 9.04, 3.54], "Zr102": [10.45, 6.58, 9.86], "Zr103": [5.53, 8.5, 1.83], "Zr104": [5.37, 7.84, 5.46], "Zr105": [7.83, 4.01, 10.19], "Zr106": [4.36, 2.7, 9.4], "Zr107": [0.49, 3.38, 9.95], "Zr108": [6.79, 3.18, 3.46], "Zr109": [2.87, 3.12, 6.61], "Mg110": [6.21, 10.92, 4.42]}}, "gap_in_hse06_ev": 5.06, "gap_in_r2scan_ev": 3.94, "levels": [{"charges": "0/−1", "above_valence_edge_in_hse06_ev": 1.08, "below_conduction_edge_in_hse06_ev": 3.98, "above_valence_edge_in_r2scan_ev": 0.4, "notes_on_hse06": ["Here a carrier lies mainly on the film's atoms beyond the defect's first neighbours at charge 0, in a trap that the film has anyway or that the defect made."]}], "states_in_hse06": [{"charge": "0", "unpaired_electrons": 1, "carriers": "some trapped elsewhere in the film", "lowest_of_the_charges_tried_at_fermi_levels": "below 1.08 eV", "formation_energy_in_r2scan_ev": 2.96, "bonds_of_the_added_Mg": "O at 1.91, O at 1.94, O at 2.03, O at 2.04, O at 2.08, O at 2.50 Å", "atoms_with_most_spin": [{"atom": "O74", "spin": 0.51, "from_the_added_atom_angstrom": 5.5, "bonds": "Zr at 2.10, Zr at 2.16, Zr at 2.30 Å"}, {"atom": "O21", "spin": 0.48, "from_the_added_atom_angstrom": 7.2, "bonds": "Al at 1.83, Zr at 2.09, Zr at 2.28 Å"}], "other_minima": [{"uncorrected_energy_over_this_in_hse06_ev": 0.38, "unpaired_electrons": 1}, {"uncorrected_energy_over_this_in_hse06_ev": 1.3, "unpaired_electrons": 1, "carriers": "on or beside the defect"}], "unpaired_electrons_tried_in_either_method": [1], "starts": {"HSE06": 3, "r²SCAN": 13}, "largest_force_ev_per_angstrom": 0.03, "relaxed_positions_of_atoms_that_moved_over_0.15_angstrom": {"Al2": [-0.46, 9.51, 8.43], "O21": [1.36, 4.69, 6.19], "O25": [10.71, 10.37, 4.17], "O27": [8.34, 9.0, 8.37], "O28": [3.35, 10.81, 3.22], "O30": [9.93, 9.71, 10.02], "O36": [8.2, 10.79, 4.68], "O42": [9.96, 9.13, 6.48], "O44": [4.6, 9.87, 5.27], "O45": [3.09, 2.3, 2.54], "O49": [5.79, 9.16, 7.31], "O55": [4.99, 0.87, 0.29], "O68": [6.39, -2.3, 10.16], "O74": [1.86, 3.12, 4.89], "O78": [4.79, 6.67, 1.5], "O82": [6.59, 9.86, 2.77], "O83": [0.52, 10.94, 7.79], "O87": [5.69, 11.45, 8.63], "Zr91": [10.52, 3.45, 5.27], "Zr97": [7.68, 9.97, 6.77], "Zr98": [5.06, 7.99, 8.84]}}, {"charge": "−1", "unpaired_electrons": 0, "lowest_of_the_charges_tried_at_fermi_levels": "above 1.08 eV", "formation_energy_in_r2scan_ev": 3.35, "correction_included_in_hse06_ev": 0.09, "bonds_of_the_added_Mg": "O at 1.91, O at 1.95, O at 2.01, O at 2.08, O at 2.13 Å", "unpaired_electrons_tried_in_either_method": [0], "starts": {"HSE06": 1, "r²SCAN": 11}, "largest_force_ev_per_angstrom": 0.011, "relaxed_positions_of_atoms_that_moved_over_0.15_angstrom": {"Al2": [-0.48, 9.51, 8.43], "Al6": [3.7, 1.59, 3.82], "O21": [1.38, 4.54, 6.11], "O25": [10.67, 10.36, 4.17], "O27": [8.33, 9.0, 8.37], "O30": [9.92, 9.72, 10.01], "O31": [1.07, 7.13, 6.14], "O32": [3.41, 7.02, 9.55], "O36": [8.17, 10.8, 4.66], "O42": [9.95, 9.12, 6.47], "O43": [9.24, 5.15, 5.74], "O44": [4.59, 9.8, 5.28], "O45": [3.21, 2.2, 2.14], "O49": [5.78, 9.11, 7.3], "O64": [0.98, 8.34, 8.6], "O66": [3.77, 1.28, 5.63], "O68": [6.39, -2.3, 10.16], "O70": [7.13, 8.67, 5.25], "O71": [0.3, 4.12, 3.6], "O74": [2.57, 2.91, 4.46], "O78": [4.8, 6.68, 1.5], "O82": [6.54, 9.87, 2.79], "O83": [0.52, 10.93, 7.77], "O87": [5.82, 11.38, 8.58], "O89": [5.5, 1.67, 3.58], "Zr91": [10.49, 3.48, 5.33], "Zr97": [7.64, 9.96, 6.75], "Zr98": [5.05, 7.96, 8.85], "Mg110": [6.06, 10.93, 4.35]}}]}